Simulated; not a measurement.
{"formula": "BiSbTe3", "space_group": "P2/m", "property": "a dopant's or impurity's charge states, levels and formation energy", "of": {"defect": "Sn on Sb's site"}, "series": ["Guests on Sb's site in BiSbTe3 (P2/m)", "Sn on Sb's site in different crystals"], "results": {"r²SCAN+rVV10": {"method": {"name": "r²SCAN+rVV10 supercell at one k-point, searched from several starting structures in PBEsol, corrected for its size, and set against HSE06's band edges, with the energies of the states that are stable or nearly so from a larger supercell of 100 atoms at four k-points", "program": "VASP 6.6.1 for the supercells and the alignment of the band edges, and our DFT code for the host's permittivities, gap in HSE06 and competing phases, with our own scripts for the search, the relaxations and the size correction", "known_error": "As it's run here, 23 levels of single acceptors were 0.20 eV from measured ones on average, or 48% of their mean depth, and mostly too deep. It gave no value for 1 more, which may be the harder ones. For impurities of all sorts it missed our pass mark in Ge, since it lacked over a fifth of the levels and it often mistook the change from one guest to another: 29 levels were 24% of the gap off on average, and mostly too high. The tests of the method as it's run here weren't blind: the calculation, and our rules for which values count, were refined after results on those cases had been seen, though nothing was fitted to them. With earlier builds and no larger supercell, a blind test missed our pass mark on 15 acceptors, whose depths were 0.20 eV from measured ones on average (75% of the mean depth), and mostly too large. Formation energies were checked only for 8 interstitial 3d metals in Si, and were 0.43 eV (16%) from measured ones on average, and mostly too low.", "formation_energies": "They are VASP's, all shifted by under 0.01 eV, which is our DFT code's difference from it on single points at a charge of −1, each with its own elements. That is because VASP's PAW files here are lighter."}, "values": {"host_band_gap_in_HSE06_eV": 0.6, "stable_charges": [0, -1], "transition_levels": [{"charges": "0/-1", "rests_on": "a hydrogen-like model with r²SCAN's band mass", "above_valence_band_eV": 0.0, "below_conduction_band_eV": 0.6, "kind": "shallow acceptor"}], "formation_energy_with_fermi_level_at_valence_band_top_eV": {"0": 0.22, "-1": 0.22}, "formation_energy_with_fermi_level_in_mid_gap_eV": -0.08, "growth_for_these_energies": {"favours_the_defect": "most", "chemical_potentials_from_elements_at_0_K_eV": {"Sn": -0.58, "Sb": -0.33}, "in_equilibrium_with": ["elemental Te", "solid Sb₂Te₃ from the Materials Project", "solid Sn₃Te₄ from Alexandria"]}}, "bader_charges": {"method": "Bader's partition of r²SCAN+rVV10's density in our DFT code, on VASP's structures and spins, in units of e. They are usually much smaller than formal charges.", "by_the_cell's_charge": {"−1": {"guest": 0.66, "atom_that_it_replaces": 0.6, "nearest_neighbours": [{"element": "Te", "count": 6, "mean_charge": -0.54, "in_the_perfect_crystal": -0.48}]}}}, "second_code": {"method": "Our DFT code repeated the stable states in r²SCAN+rVV10 as single points on VASP's structures and spins, with its own PAW files and its own energies of the elements. It then searched each for a lower electronic state, with the spin free and the atoms held. The structures, the band edges, any change in a larger supercell and any hydrogen-like estimate are taken from the first calculation, so those aren't checked.", "formation_energy_from_the_elements_in_mid_gap": {"VASP_eV": -0.33, "dft_eV": -0.33, "difference_as_percent": -1.5}, "search_by_charge": {"−1": "It found no state more than 0.05 eV lower."}}}, "HSE06": {"method": {"name": "HSE06 supercell at one k-point, with the atoms relaxed from where r²SCAN+rVV10 left them after a search in PBEsol, and corrected for its size, with r²SCAN+rVV10's changes of energy in a larger supercell of 100 atoms at four k-points", "program": "Our DFT code, after the semilocal runs in VASP 6.6.1, with our own scripts for the search, the relaxations and the size correction", "known_error": "As it's run here, 22 levels of single acceptors were 0.12 eV from measured ones on average, or 29% of their mean depth. It gave no value for 2 more, which may be the harder ones. For impurities of all sorts it missed our pass mark in Ge, since it lacked over a fifth of the levels and it often mistook the change from one guest to another: 30 levels were 24% of the gap off on average, and mostly too high. The tests of the method as it's run here weren't blind: the calculation, and our rules for which values count, were refined after results on those cases had been seen, though nothing was fitted to them."}, "values": {"host_band_gap_eV": 0.63, "stable_charges": [0, -1], "transition_levels": [{"charges": "0/-1", "rests_on": "a hydrogen-like model with r²SCAN's band mass", "above_valence_band_eV": 0.0, "below_conduction_band_eV": 0.63, "kind": "shallow acceptor"}]}}, "DD-RSH-CAM": {"method": {"name": "DD-RSH-CAM supercell at one k-point, with the atoms relaxed from where r²SCAN+rVV10 left them after a search in PBEsol, and corrected for its size, with r²SCAN+rVV10's changes of energy in a larger supercell of 100 atoms at four k-points", "program": "Our DFT code, after the semilocal runs in VASP 6.6.1, with our own scripts for the search, the relaxations and the size correction", "known_error": "As it's run here, 20 levels of single acceptors were 0.53 eV from measured ones on average, or 122% of their mean depth, and mostly too deep. We count that as a miss. It gave no value for 4 more, which may be the harder ones. For impurities of all sorts it missed our pass mark in Ge, since it lacked over a fifth of the levels and it often mistook the change from one guest to another: 30 levels were 23% of the gap off on average, and mostly too high. The tests of the method as it's run here weren't blind: the calculation, and our rules for which values count, were refined after results on those cases had been seen, though nothing was fitted to them."}, "values": {"host_band_gap_eV": 0.47, "stable_charges": [0, -1], "transition_levels": [{"charges": "0/-1", "rests_on": "a hydrogen-like model with r²SCAN's band mass", "above_valence_band_eV": 0.0, "below_conduction_band_eV": 0.47, "kind": "shallow acceptor"}]}}}, "agreement": "The functionals r²SCAN+rVV10, HSE06 and DD-RSH-CAM agree that this defect can turn negative (an acceptor level), and that it is stable at a charge of 0 and −1. A level counts here however deep it is, and needn't dope the crystal. The one level that can be compared is (0/−1): r²SCAN+rVV10, HSE06 and DD-RSH-CAM make it shallow by the same hydrogen-like model, and differ by under 1% of the gap. These results aren't independent: the hybrids start from r²SCAN+rVV10's structures and spins, or from each other's, and try no other charge, and r²SCAN+rVV10 takes HSE06's band edges.", "formation_energy_from_the_elements_in_mid_gap": {"about": "The guest comes from its element at 0 K, and any atom that it replaces returns to its own, so no compound limits their chemical potentials. The Fermi level is in the middle of HSE06's gap, and each method has its own lowest charge there. The elements have r²SCAN's structures and magnetic orders in each method, but for weak moments and moves worth under 0.05 eV, and any change that r²SCAN found in a larger supercell is added in each. Unless it's noted otherwise, the r²SCAN and rev-vdW-DF2 values are VASP's, shifted by our DFT code's difference from it on single points in r²SCAN. The HSE06 value comes from the same code and supercells as its levels, with no dispersion forces. The rev-vdW-DF2 value comes from single points in VASP on r²SCAN's structures and spins, at each charge within 0.5 eV of the lowest in r²SCAN. HSE06's and rev-vdW-DF2's formation energies haven't been checked against measurements.", "r²SCAN+rVV10": {"program": "VASP, shifted towards our DFT code", "charge": -1, "energy_eV": -0.33}, "HSE06": {"program": "our DFT code", "charge": -1, "energy_eV": -0.33, "by_charge_with_fermi_level_at_valence_band_top_eV": {"−1": -0.01}}, "rev-vdW-DF2": {"program": "VASP, shifted towards our DFT code", "charge": -1, "energy_eV": -0.37}, "agreement": {"on_the_sign": "they agree", "spread_eV": 0.04, "spread_as_percent_of_the_mean_size": 12}}, "explaining_quantities": {"about": "These are for the first supercell, and the charges that came out stable, except those whose energy is only an estimate. Each functional relaxes from the last one's structure, and stops once it's predicted to gain under 8 meV more (16 in r²SCAN, after its first step), so distances may be a few hundredths of an Å off its own minimum, or still the last one's. One k-point can split bonds that should be equal, by as much as 6% for a soft centre in a narrow gap, and so a splitting of that size doesn't show a real distortion. A guest's move off its site may be false too. Orbitals are Kohn–Sham ones at the supercell's one k-point, which misses the band edges, and count from that functional's own valence-band top with no correction for the cell's charge, so they aren't transition levels. The nearest atoms needn't all be bonded.", "host_band_edges_on_r²SCAN+rVV10's_structure_with_the_mean_potentials_aligned": {"r²SCAN+rVV10": {"valence_band_top_eV": 0.0, "conduction_band_bottom_eV": 0.44}, "HSE06": {"valence_band_top_eV": -0.16, "conduction_band_bottom_eV": 0.44}}, "host_static_permittivity_in_r²SCAN_principal_values": [27.1, 157.0, 159.9], "r²SCAN+rVV10": {"moments_and_shares": "within VASP's atomic spheres", "nearest_atoms_of_the_replaced_atom_Å": {"Te": [2.98, 3.01, 3.02, 3.19, 3.2, 3.22]}, "by_charge": {"-1": {"no_atom_moved_in_this_functional": true, "nearest_atoms_Å": {"Te": [3.05, 3.08, 3.08, 3.26, 3.27, 3.28]}, "guest_off_its_site_Å": 0.04, "largest_move_of_a_host_atom_Å": 0.1, "the_cell's_moment_μB": 0, "highest_filled_orbital": {"eV": -0.13, "percent_on_the_guest": 9}, "lowest_empty_orbital": {"eV": 0.68, "percent_on_the_guest": 2}}}}, "HSE06": {"moments_and_shares": "Hirshfeld's and Voronoi's, in our DFT code", "nearest_atoms_of_the_replaced_atom_Å": {"Te": [2.96, 2.99, 3.0, 3.18, 3.2, 3.21]}, "by_charge": {"-1": {"nearest_atoms_Å": {"Te": [3.06, 3.08, 3.09, 3.26, 3.28, 3.29]}, "guest_off_its_site_Å": 0.04, "largest_move_of_a_host_atom_Å": 0.13, "the_cell's_moment_μB": 0, "highest_filled_orbital": {"eV": -0.13, "percent_on_the_guest": 6}, "lowest_empty_orbital": {"eV": 0.94, "percent_on_the_guest": 2}}}}, "DD-RSH-CAM": {"moments_and_shares": "Hirshfeld's and Voronoi's, in our DFT code", "nearest_atoms_of_the_replaced_atom_Å": {"Te": [2.97, 3.0, 3.01, 3.19, 3.2, 3.22]}, "by_charge": {"-1": {"nearest_atoms_Å": {"Te": [3.06, 3.08, 3.09, 3.26, 3.28, 3.28]}, "guest_off_its_site_Å": 0.04, "largest_move_of_a_host_atom_Å": 0.12, "the_cell's_moment_μB": 0, "highest_filled_orbital": {"eV": -0.14, "percent_on_the_guest": 6}, "lowest_empty_orbital": {"eV": 0.76, "percent_on_the_guest": 2}}}}}, "structure": {"host": {"relaxed_in": "r²SCAN+rVV10", "relaxed_by": "our DFT code", "cell": {"a": 7.526, "b": 4.339, "c": 10.692, "beta": 103.61}, "sites": [["Bi", "2m", 0.3967, 0, 0.1951], ["Sb", "2n", 0.1013, 0.5, 0.8084], ["Te", "1a", 0, 0, 0], ["Te", "1e", 0.5, 0.5, 0], ["Te", "2m", 0.2064, 0, 0.646], ["Te", "2n", 0.2771, 0.5, 0.3604]], "starting_structure": "an ordered model of a disordered alloy, made by putting other elements into a structure from the Materials Project or the Crystallography Open Database and relaxing it with the learned potential PET-OMat"}, "defect_in_r²SCAN+rVV10": {"supercell_vectors_Å": [[-7.526, 8.678, 0.004], [5.016, 4.339, 10.388], [2.51, 8.678, -10.393]], "the_16_nearest_atoms_from_the_guest_by_charge_Å": {"-1": [["Te", 1.21, -2.22, -1.71], ["Te", 1.2, 2.27, -1.7], ["Te", -2.52, 0.0, -1.77], ["Te", -1.25, -2.18, 2.07], ["Te", 2.55, 0.02, 2.05], ["Te", -1.25, 2.21, 2.07], ["Bi", -3.73, 2.14, -0.01], ["Bi", -3.73, -2.15, 0.0], ["Sb", 0.03, -4.32, 0.02], ["Sb", 0.02, 4.33, 0.02], ["Bi", 3.75, 2.17, -0.01], ["Bi", 3.77, -2.19, -0.02], ["Sb", -2.47, 0.02, 4.02], ["Bi", 1.28, -2.14, 4.06], ["Bi", 1.27, 2.2, 4.07], ["Te", 2.49, 0.02, -4.58]]}}}, "notes": {"on all the methods": ["Charges from +1 to −1 were calculated, in a supercell of 50 atoms whose images lie 11.5 Å apart. There, at one mean-value k-point, away from Γ, VASP relaxed 31 defect structures with PBEsol, and then, with r²SCAN+rVV10, the best at each charge that the defect held. A relaxation stops, often at its first step in the second functional, once it is predicted to gain under 4 meV more in the first or 8 meV in the second (16 after its first step), and that gain is counted. One that runs out of steps may have up to 50 meV left. The size correction (after Kumagai and Oba) uses a static permittivity of 27 to 160 by axis. Across a direct gap of only 0.47 eV that permittivity may be too large, and so the correction too small. It may also be unconverged. Of the structures in PBEsol, 12 began from random distortions, at charges of +1, 0 and −1. Where PBEsol left other forms near the best there, the lowest few were relaxed in r²SCAN+rVV10 too. That stage found no clearly lower state that is counted.", "Only the nearest neighbours are listed, so longer bonds may be left out.", "Every value leaves out spin–orbit coupling, which in r²SCAN+rVV10 narrows the host's gap by 0.35 eV (78%).", "The host was relaxed with its symmetry kept. On a coarser k-mesh that both codes took, VASP's gap with the supercell's PAW files differs from our DFT code's in HSE06 by −0.069 eV (−11.4%), and in DD-RSH-CAM by −0.055 eV (−11.9%). The conduction-band bottom is set by our DFT code's gap, so depths below it from VASP's cells would change by as much against VASP's own.", "DD-RSH-CAM's share of exact exchange comes from the electronic permittivity in r²SCAN, and wasn't made self-consistent. Fitted to the screening in the random-phase approximation on r²SCAN's bands, its inverse range is 1.17 Å⁻¹.", "Spin–orbit coupling closes the host's gap in r²SCAN, or nearly does, and may invert its bands, so that gap's change may understate how far the edges move.", "The search can still miss a lower structure. In 91 settled defects of a random sample, twelve further random starting structures at each charge that they held lowered the least energy at some Fermi level by over 0.1 eV in 11, in r²SCAN's first supercell. The median of those falls was 0.4 eV (17% of the gap), and the largest 1.9 eV. Counting unstable charges too, 27 of 424 states fell by over 0.1 eV. This record's values include no such further random structures.", "To scale any error here, 0.1 eV is 17% of this crystal's gap in HSE06. The tests and other runs of ours that the methods' notes cite mostly used earlier builds of the programs."], "on r²SCAN+rVV10": ["Aligned by the mean electrostatic potential, HSE06's valence-band top lies 0.16 eV below r²SCAN+rVV10's, and its conduction-band bottom 0.01 eV above r²SCAN+rVV10's, whose gap is 0.44 eV with the supercell's settings. Unless it is said below, a deep level stays put while those edges move, so its depth changes by that edge's shift.", "With r²SCAN+rVV10, VASP also relaxed the states that are stable or nearly so in a larger supercell, of 100 atoms whose images lie 15.1 Å apart, and corrected them likewise. That changed their energies by +0.17 eV at +1, +0.08 eV at 0 and +0.02 eV at −1. In that cell they and the perfect crystal were last relaxed with four k-points in place of one, which by itself changed their energies by up to 0.01 eV, except that a state with a trapped or a widely spread carrier kept one, and takes that change from a state without it. The results include those changes, while the structures are the first cell's. Any other charge takes the change of the nearest one that was repeated. Counting from the valence-band top, the first cell alone gave (0/−1) shallow, under 0.01 eV from the valence-band top by a hydrogen-like model.", "The level (0/−1) is shallow: no deeper state of its hole was found by a search that began in PBEsol, and a hydrogen-like model with a calculated band mass of 0.17 free-electron masses binds it by under 0.01 eV.", "At a charge of −1, it has 6 Te at 3.05 to 3.28 Å, where Sb had 6 Te at 2.99 to 3.21 Å.", "These energies put the crystal 2 meV per atom above its competing phases of other formulas, which is within the functional's error, so it is taken as level with them, which narrows the chemical potentials' range or fixes them.", "With the Fermi level at the valence-band top, the formation energy is 0.56 eV at a charge of +1. By these runs that charge is never stable, and in a larger cell the defect may not keep it.", "With the Fermi level less than 0.38 eV below the conduction-band bottom its energy is below zero, so it would form until it had pushed the Fermi level back.", "The chemical potentials rest on energies at 0 K in r²SCAN+rVV10, by our DFT code, of the elements, the host and any competing phases, each relaxed within its symmetry and searched for lower magnetic states in small cells. Those phases were picked from lists of known and predicted crystals by earlier calculations and learned potentials' estimates, so one may have been missed. Unmeasured cells that seem to be only the host with a little of the guest weren't counted.", "The potentials depend on a compound of which our lists have no measured structure. If it isn't really so stable, the defect would usually cost less."], "on HSE06": ["Our DFT code then relaxed the perfect cell and three of the defect's structures in HSE06, on the same lattice but without dispersion forces. The perfect cell's atoms moved by up to 0.05 Å, which gained 0.05 eV, and the defect's structures were given the same moves beforehand. The valence-band top and the gap of 0.63 eV are HSE06's by our DFT code for the crystal's own cell, whose atoms were relaxed likewise, but on a k-mesh and with its symmetry kept. That widened the gap by 0.03 eV.", "At each structure's end our DFT code searched for a lower electronic state, with the net spin free. The atoms were held in that search, so it can miss a state that is lower only once they have moved. For the states that count it found none more than 0.03 eV lower.", "With r²SCAN+rVV10, VASP also relaxed the states that are stable or nearly so in a larger supercell, of 100 atoms whose images lie 15.1 Å apart, and corrected them likewise. That changed their energies by +0.17 eV at +1, +0.08 eV at 0 and +0.02 eV at −1. In that cell they and the perfect crystal were last relaxed with four k-points in place of one, which by itself changed their energies by up to 0.01 eV, except that a state with a trapped or a widely spread carrier kept one, and takes that change from a state without it. HSE06 wasn't run in that cell, and its energies at those charges are given the same changes. Any other charge takes the change of the nearest one that was repeated.", "As the Fermi level rises through the gap, the defect's charge goes from 0 to −1. (0/−1) is shallow: no deeper state of its hole was found, and a hydrogen-like model with a calculated band mass of 0.17 free-electron masses binds it by under 0.01 eV. No positive state was found to be stable in the gap (though the crossing (+1/−1) lies only 0.06 eV inside the valence band).", "Counting from the valence-band top, the study from r²SCAN+rVV10's energies, in HSE06's gap of 0.60 eV on r²SCAN's structure, has (0/−1) shallow, under 0.01 eV from the valence-band top by a hydrogen-like model.", "At a charge of −1, it has 6 Te at 3.06 to 3.29 Å, where Sb had 6 Te at 2.96 to 3.20 Å.", "The defect's own relaxation in HSE06 gained 0.03 eV at +1, 0.00 eV at 0 and 0.01 eV at −1.", "A shallow level's depth isn't the hybrid's own, since the model takes the mass and permittivity that the study in r²SCAN used."], "on DD-RSH-CAM": ["Our DFT code then relaxed the perfect cell and three of the defect's structures in DD-RSH-CAM, on the same lattice but without dispersion forces. The perfect cell's atoms moved by up to 0.02 Å, which gained 0.00 eV, and the defect's structures were given the same moves beforehand. The valence-band top and the gap of 0.47 eV are DD-RSH-CAM's by our DFT code for the crystal's own cell, whose atoms were relaxed likewise, but on a k-mesh and with its symmetry kept. That widened the gap by 0.01 eV. DD-RSH-CAM's share of exact exchange falls from 100% at short range to 3% at long range, which is the inverse of the crystal's electronic permittivity, and is half way between at 0.4 Å.", "At each structure's end our DFT code searched for a lower electronic state, with the net spin free. The atoms were held in that search, so it can miss a state that is lower only once they have moved. For the states that count it found none more than 0.03 eV lower.", "With r²SCAN+rVV10, VASP also relaxed the states that are stable or nearly so in a larger supercell, of 100 atoms whose images lie 15.1 Å apart, and corrected them likewise. That changed their energies by +0.17 eV at +1, +0.08 eV at 0 and +0.02 eV at −1. In that cell they and the perfect crystal were last relaxed with four k-points in place of one, which by itself changed their energies by up to 0.01 eV, except that a state with a trapped or a widely spread carrier kept one, and takes that change from a state without it. DD-RSH-CAM wasn't run in that cell, and its energies at those charges are given the same changes. Any other charge takes the change of the nearest one that was repeated.", "As the Fermi level rises through the gap, the defect's charge goes from 0 to −1. (0/−1) is shallow: no deeper state of its hole was found, and a hydrogen-like model with a calculated band mass of 0.17 free-electron masses binds it by under 0.01 eV. No positive state was found to be stable in the gap (though the crossing (+1/−1) lies only 0.12 eV inside the valence band).", "Counting from the valence-band top, the study from r²SCAN+rVV10's energies, in HSE06's gap of 0.6 eV, has (0/−1) shallow, under 0.01 eV from the valence-band top by a hydrogen-like model.", "At a charge of −1, it has 6 Te at 3.06 to 3.28 Å, where Sb had 6 Te at 2.98 to 3.21 Å.", "The defect's own relaxation in DD-RSH-CAM gained 0.01 eV at +1, 0.00 eV at 0 and 0.00 eV at −1.", "A shallow level's depth isn't the hybrid's own, since the model takes the mass and permittivity that the study in r²SCAN used."]}, "run_times": ["HSE06 single point, with a search for lower states, in our DFT code (50 atoms): 13 s on one H100.", "HSE06 relaxation, with a search for lower states, in our DFT code, 4 runs (50 atoms): 161 to 1,788 s each on 8 vCPUs (AMD EPYC, Intel Xeon).", "HSE06 band edges of the host in our DFT code (10 atoms): 12 s on 16 vCPUs (AMD EPYC).", "HSE06 relaxation of the host's own cell in our DFT code (10 atoms): 47 s on 8 vCPUs (AMD EPYC).", "HSE06 band edges of the host in our DFT code (10 atoms): 24 s on 8 vCPUs (AMD EPYC).", "DD-RSH-CAM single point, with a search for lower states, in our DFT code (50 atoms): 219 s on 8 vCPUs (AMD EPYC).", "DD-RSH-CAM relaxation, with a search for lower states, in our DFT code, 4 runs (50 atoms): 155 to 2,362 s each on 8 vCPUs (AMD EPYC, Intel Xeon).", "DD-RSH-CAM band edges of the host in our DFT code (10 atoms): 14 s on 16 vCPUs (AMD EPYC).", "DD-RSH-CAM relaxation of the host's own cell in our DFT code (10 atoms): 58 s on 8 vCPUs (AMD EPYC).", "DD-RSH-CAM band edges of the host in our DFT code (10 atoms): 74 s on 8 vCPUs (Intel Xeon).", "HSE06 single point of a reference in our DFT code, 2 runs (2 atoms): 12 to 18 s each on 8 vCPUs (AMD EPYC).", "r²SCAN+rVV10 single point, with a search for lower states, in our DFT code, 2 runs (50 atoms): 129 to 138 s each on 8 vCPUs (Intel Xeon).", "r²SCAN+rVV10 single point of a reference in our DFT code, 2 runs (2 atoms): 3 to 6 s each on 8 vCPUs (AMD EPYC, Intel Xeon)."]}